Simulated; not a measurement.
{"formula": "CaRu4B4", "space_group": "P4_2/nmc", "property": "relaxed structure and formation energy", "method": {"name": "r²SCAN", "program": "dft", "known_error": "On alloys and other crystals with few anions or none in our tests, it missed measured formation enthalpies by 0.05 eV per atom and volumes by 1.5% on average. Its competing phases and elements may have used any of our builds. Put on one zero, their energies agreed within 0.13 meV per atom in nine of ten, but about one magnetic run in fifty ended in another state."}, "notes": ["A learned potential took the relaxation's first steps, and DFT finished it. No distortion of lower symmetry was looked for, except any that an order of spins or orbitals brings, so the crystal may be unstable against one.", "The hull is built from a list of measured and predicted phases of these elements, in the same method. Most of those were relaxed by a learned potential and then loosely by DFT, which in a few left the potential's cell as it was.", "In our tests the cohesive energies of 22 transition metals missed by 0.4 eV per atom on average, and a compound carries its elements' errors in proportion.", "The states at the Fermi level are averaged over about 0.1 eV.", "The formation energy is relative to fcc Ca, hcp Ru and α-rhombohedral B."], "values": {"formation_energy_eV_per_atom": -0.343, "energy_above_hull_meV_per_atom": 87, "cohesive_energy_eV_per_atom": 6.12, "band_gap_eV": 0.0, "states_at_fermi_level_per_eV_per_atom": 0.79, "unenhanced_sommerfeld_coefficient_mJ_per_K2_per_mol_of_atoms": 1.87, "density_g_per_cm3": 7.78, "volume_Å3_per_atom": 11.57, "magnetic_order": "none", "dimensions_of_bonding": 3, "is_polar": false, "nearest_neighbours_Å": {"B–B": 1.89, "Ru–B": 2.15, "Ca–Ru": 2.91}, "neighbours": {"Ca": "12 Ru (4 at 2.91 and 8 at 3.18 Å) and 12 B (8 at 3.05 and 4 at 3.06 Å)", "Ru": "5 B (1 at 2.15, 2 at 2.18 and 2 at 2.24 Å), 6 Ru (4 at 2.63 to 2.76 and 2 at 3.11 Å) and 3 Ca (1 at 2.91 and 2 at 3.18 Å)", "B": "1 B at 1.89 Å, 5 Ru (1 at 2.15, 2 at 2.18 and 2 at 2.24 Å) and 3 Ca (2 at 3.05 and 1 at 3.06 Å)"}, "lowest_mixture_of_other_formulas": [{"formula": "Ca2Ru7B8", "space_group": "P4_2/m", "share_of_atoms": 0.944, "formation_energy_eV_per_atom": -0.455, "structure_is_by_analogy": true}, {"formula": "Ru", "share_of_atoms": 0.056}], "energy_above_that_mixture_meV_per_atom": 87}, "structure": {"origin_choice": 2, "cell": {"a": 5.373, "c": 7.215}, "sites": [["Ca", "2a", 0.75, 0.25, 0.75], ["Ru", "8g", 0.25, 0.5051, 0.6091], ["B", "8g", 0.25, 0.0742, 0.9008]], "relaxed_in": "r²SCAN", "before_relaxation": {"source": "a calculated one from the Alexandria database", "space_group": "P4_2/nmc", "origin_choice": 2, "cell": {"a": 5.4, "c": 7.277}, "sites": [["Ca", "2a", 0.75, 0.25, 0.75], ["Ru", "8g", 0.25, 0.5052, 0.6084], ["B", "8g", 0.25, 0.077, 0.8996]]}}, "notes_on_the_results": {"notes": ["Another structure of this formula, one from Alexandria in space group P4_2/n, lies 69 meV per atom below the crystal. That structure has a formation energy of −0.412 eV per atom and 12.3 Å³ per atom, and is listed with 18 atoms in its primitive cell. On its own mesh of k-points, that structure's gap is zero in r²SCAN.", "No lower state came from starting with parallel or opposed spins."]}, "run_times": {"relaxation_and_ground_state": ["The learned potential PET-MAD, first guess at the structure, which DFT may not use (18 atoms): 13 s on 4 vCPUs (AMD EPYC).", "r²SCAN single point, 7 runs (18 atoms): from 10 s (150 k-points, light settings) to 48 s (150 k-points, spin-polarised, light settings) on 4 vCPUs (Intel Xeon), summing to 3.4 min.", "r²SCAN single point, 4 runs (18 atoms): from 10 s to 18 s (both of those: 150 k-points, spin-polarised, light settings) on 16 vCPUs (Intel Xeon), summing to 55 s.", "r²SCAN relaxation (18 atoms, 245 k-points, 5 steps): 13 s on 16 vCPUs (Intel Xeon).", "r²SCAN single point with band energies (18 atoms, 216 k-points, bands at 123 k-points): 18 s on 16 vCPUs (Intel Xeon).", "Together these used 38 vCPU-minutes."]}}